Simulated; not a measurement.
{"formula": "LaRh2Si2", "space_group": "I4/mmm", "property": "Raman spectrum", "method": {"name": "harmonic modes at Γ, from force constants by perturbation theory in r²SCAN", "program": "The DFT code, with our own scripts for the modes and their symmetries", "known_error": "In our tests on 8 metals, half of 23 measured Raman lines were met within 2.1%, but three were 13 to 15% off."}, "notes": ["Only a few kinds of bond are examined in naming a mode's motion, so it may also stretch others.", "The lines' areas aren't calculated.", "The k-points can move a metal's low modes far: in our tests a denser mesh raised one by half in one metal, and made a large imaginary one real in another."], "caution": "Some of these results are doubtful; see the notes after them.", "values": {"lines_allowed_by_symmetry": 4, "strongest_line_cm-1": null, "strongest_line_percent_of_area": null, "strongest_line_efficiency_1e-9_per_cm_per_sr": null, "total_efficiency_1e-9_per_cm_per_sr": null, "lines": [{"frequency_cm-1": 151, "symmetry": "B1g", "kinetic_energy_and_motion": "Rh 100%"}, {"frequency_cm-1": 205, "symmetry": "Eg", "kinetic_energy_and_motion": "Rh 84%, Si 16%"}, {"frequency_cm-1": 339, "symmetry": "Eg", "kinetic_energy_and_motion": "Si 84%, Rh 16%; stretches Rh–Si"}, {"frequency_cm-1": 341, "symmetry": "A1g", "kinetic_energy_and_motion": "Si 100%; stretches Rh–Si"}], "optical_modes_by_where_symmetry_allows_them": {"Raman": "A1g + B1g + 2Eg", "infrared": "2A2u + 2Eu"}}, "structure": {"cell": {"a": 4.12, "c": 10.382}, "sites": [["La", "2a", 0, 0, 0], ["Rh", "4d", 0, 0.5, 0.25], ["Si", "4e", 0, 0, 0.3695]], "relaxed_in": "r²SCAN", "starting_structure": "a calculated one from the Materials Project"}, "ground_state": {"method": "r²SCAN", "program": "dft", "energy_above_hull_meV_per_atom": 0, "magnetic_order": "none"}, "notes_on_the_results": {"notes": ["In r²SCAN the crystal has no gap, so any laser would be in resonance.", "A separate calculation of its harmonic spectrum, by frozen waves, found no imaginary mode at its own wavevectors."]}, "run_times": {"this_property": ["r²SCAN DFPT Γ-point phonons with their ground state (5 atoms, 972 k-points): 95 s on 16 vCPUs (AMD EPYC)."]}}